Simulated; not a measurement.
{"formula": "FrRbBr2", "space_group": "R-3m", "property": "refractive index and optical absorption", "method": {"name": "r²SCAN+rVV10 by independent particles, moved to HSE06's gap, without excitons, local fields, phonons or spin–orbit coupling", "program": "dft", "known_error": "In our tests on 54 crystals with direct gaps over 1.2 eV, it missed the refractive index measured below the gap by 3% on average, while Abbe numbers were about a quarter too high, and absorption near the edge was often only half the measured."}, "notes": ["The onsets rest on HSE06's gap, which is too narrow in such halides, and leave out excitons, which lower a real edge and so take back part of that error. In our tests on five, that gap lay from 1.5 eV under the measured edge of absorption to 0.3 above it.", "The remaining notes are on the crystal's structure and ground state.", "Rough estimates, from structures that learned potentials relaxed, put some other structures of this formula higher, and DFT didn't calculate them.", "Nearly all the compounds of Fr from which the hull is built are copies of like elements' compounds, so a missing competing phase is likelier than usual.", "The gap of a halide in r²SCAN+rVV10 is typically 25 to 35% too narrow, by our tests.", "With spin–orbit coupling a gap in r²SCAN+rVV10 is usually too narrow, so it needn't be nearer the real one than the gap without."], "caution": "Some of these results are doubtful; see the notes after them.", "structure": {"cell": {"a": 4.989, "c": 24.927}, "sites": [["Fr", "3a", 0, 0, 0], ["Rb", "3b", 0, 0, 0.5], ["Br", "6c", 0, 0, 0.2426]], "relaxed_in": "r²SCAN+rVV10", "starting_structure": "a guess, made by putting other elements into another crystal's structure, with its cell estimated from like compounds, by learned potentials and a fit to DFT's volumes"}, "values": {"refractive_index_at_long_wavelengths": 1.63, "electronic_permittivity": 2.67, "refractive_index_at_589_nm": 1.66, "birefringence_at_long_wavelengths": 0.004, "birefringence_at_589_nm": 0.004, "abbe_number": 37, "onset_of_direct_absorption_at_1_per_μm_eV": 5.25, "onset_above_band_gap_eV": 0.03, "onset_of_direct_absorption_at_10_per_μm_eV": 6.1, "direct_absorption_at_589_nm_per_μm": 0, "efficiency_of_an_ideal_solar_cell_0.5_μm_thick_by_direct_absorption_percent": 0.0}, "ground_state": {"method": "r²SCAN+rVV10", "program": "dft", "energy_above_hull_meV_per_atom": 34, "magnetic_order": "none"}, "notes_on_the_results": {"notes": ["Every transition is moved up by 0.68 eV, which makes the least direct gap 5.22 eV, as in HSE06. That is also its band gap.", "The transition across r²SCAN+rVV10's least direct gap, at Γ, is allowed: its Kane energy 2|p|²/m is 6.56 eV, as a mean over polarisations (6.3 across c and 7.1 along c). That is summed over the 3 transitions within about 0.03 eV of the lowest.", "The polarisations' onsets lie close together: their spread, from where one reaches 1 per μm to where all do, is 0.03 eV.", "Up to 12 eV, the mean ε₂, smoothed by 0.1 eV, has peaks of 3.6 at 8.1 eV and 4.2 at 9.9 eV.", "Spin–orbit coupling, which is left out, narrows the least direct gap by 0.21 eV, and may move the onsets by as much."]}, "run_times": {"this_property": ["HSE06 single point (4 atoms, 32 k-points): 10 s on 16 vCPUs (Intel Xeon).", "r²SCAN+rVV10 single point with independent-particle optics, 2 runs (4 atoms, 108 k-points): 25 s (1 k-point for the optics, 16 empty bands) and 2.2 min (31 empty bands, k·p interpolation between the k-points) on 4 vCPUs (Intel Xeon).", "Together these used 13 vCPU-minutes."]}}